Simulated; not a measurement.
{"formula": "C14H14BrN", "space_group": "P-1", "property": "band gap", "method": {"name": "HSE06, without phonons or spin–orbit coupling, but for the values that name the coupling", "program": "dft", "known_error": "In our tests on crystals of molecules or rare-gas atoms, HSE06's gap was 2 to 4.6 eV narrower than our G₀W₀'s and 3.8 narrower than one measured band gap, though 0.3 above one edge of absorption."}, "notes": ["HSE06's band edges were sought on its k-mesh, at points where the ground state's bands lie at or near their edges, and where its own levels pointed to a narrower gap. So a place that symmetry doesn't fix is usually taken from those bands, and is only rough.", "Coordinates of k are in the reciprocal axes of the conventional cell."], "structure": {"cell": {"a": 7.246, "b": 7.856, "c": 10.295, "alpha": 84.42, "beta": 78.32, "gamma": 78.87}, "sites": [["C", "2i", 0.006, 0.0802, 0.2763], ["C", "2i", 0.1162, 0.7392, 0.5502], ["C", "2i", 0.1609, 0.1462, 0.3307], ["C", "2i", 0.1551, 0.4644, 0.7432], ["C", "2i", 0.1714, 0.783, 0.6763], ["C", "2i", 0.1763, 0.3172, 0.8292], ["C", "2i", 0.1887, 0.6243, 0.7734], ["C", "2i", 0.2318, 0.3262, 0.9492], ["C", "2i", 0.2424, 0.6283, 0.896], ["C", "2i", 0.2646, 0.483, 0.9834], ["C", "2i", 0.2881, 0.6898, 0.4513], ["C", "2i", 0.2934, 0.6083, 0.3261], ["C", "2i", 0.3713, 0.8304, 0.6216], ["C", "2i", 0.4319, 0.7434, 0.4921], ["H", "2i", 0.0147, 0.0458, 0.6734], ["H", "2i", 0.0399, 0.0674, 0.1693], ["H", "2i", 0.1128, 0.454, 0.6495], ["H", "2i", 0.1499, 0.1954, 0.802], ["H", "2i", 0.1935, 0.688, 0.2683], ["H", "2i", 0.225, 0.2429, 0.2605], ["H", "2i", 0.25, 0.2125, 0.017], ["H", "2i", 0.2775, 0.0424, 0.3505], ["H", "2i", 0.2478, 0.4822, 0.3488], ["H", "2i", 0.3072, 0.4929, 0.0768], ["H", "2i", 0.361, 0.9719, 0.6048], ["H", "2i", 0.4366, 0.5911, 0.265], ["H", "2i", 0.4729, 0.7869, 0.688], ["H", "2i", 0.4228, 0.2686, 0.5639], ["N", "2i", 0.0621, 0.2285, 0.4555], ["Br", "2i", 0.2895, 0.8385, 0.9525]], "relaxed_in": "r²SCAN+rVV10", "starting_structure": "a measured one from the Crystallography Open Database"}, "values": {"band_gap_eV": 4.39, "gap_type": "indirect, but nearly direct", "valence_top_at": "near k = (0.24, 0.29, −0.07)", "conduction_bottom_at": "zone-boundary point k = (0, 0, 0.5)", "least_direct_gap_eV": 4.4, "least_direct_gap_at": "zone-boundary point k = (0, 0, 0.5)", "band_gap_with_spin_orbit_eV": 4.39}, "ground_state": {"method": "r²SCAN+rVV10", "program": "dft", "energy_above_hull_meV_per_atom": 226, "band_gap_eV": 3.5, "magnetic_order": "none"}, "notes_on_the_results": {"notes": ["Spin–orbit coupling doesn't change the gap in r²SCAN on this structure, and so is taken not to change HSE06's.", "The remaining notes are on the crystal's structure and ground state.", "Its volume ends 6% smaller than in the measured structure from which it began. The calculation leaves out thermal and zero-point expansion."]}, "run_times": {"this_property": ["HSE06 single point with band energies (60 atoms, 12 k-points, bands at 7 k-points): 25 s on 16 vCPUs (AMD EPYC).", "r²SCAN single point, 2 runs (60 atoms): 7 s (18 k-points) and 15 s (75 k-points) on 16 vCPUs (AMD EPYC).", "r²SCAN single point with band energies, 3 runs (60 atoms, 18 k-points): from 14 s (bands at 15 k-points) to 28 s (bands at 90 k-points) on 16 vCPUs (AMD EPYC), summing to 59 s.", "r²SCAN+SOC single point with band energies (60 atoms, 18 k-points, with a search for the band edges over many further k-points): 23 s on 16 vCPUs (AMD EPYC).", "Together these used 34 vCPU-minutes.", "Of these, the runs added for a study of the band edges with spin–orbit coupling (methods run: r²SCAN, r²SCAN+SOC) used 28 vCPU-minutes.", "A calculation may also rest on runs that weren't added for it."]}}